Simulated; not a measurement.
{"step": "Ru(EtCp)(dmpd)* → Ru(cyclo[C(CH2CH3)CCHCHCH])(dmpd)* + H*", "covered_by": "(EtCp)*, 2 in the cell, or 1.2 a nm²", "abbreviations": {"dmpd": "2,4-dimethylpentadienyl, C7H11", "EtCp": "ethylcyclopentadienyl, C7H9"}, "face": "Ru(10-15)", "about": "Part of a network of reactions for the thermal atomic layer deposition of Ru on itself. The slab was cut from the crystal at rev-vdW-DF2's lattice (a = 2.711, c = 4.276 Å), and is 7.2 Å thick, with its lowest 50% of atoms held. It has narrow (0001) terraces, between steps of both close-packed sorts. In rev-vdW-DF2's tests of this slab with Cl, CO and an adatom, a finer k-mesh than the energies' moved an energy of adsorption by up to 0.01 eV (0.6%), a wider cell (where the site was the same) by 0.01 eV (0.6%), and more held layers by 0.13 eV (7.0%), where the percentages are of those energies' mean size.", "method": "Plane-wave PAW DFT in our DFT code. rev-vdW-DF2 made the structures and vibrations, from starts that learned potentials proposed, and r²SCAN+rVV10, optB88-vdW and RPBE are single points on those structures. optB88-vdW is close kin to rev-vdW-DF2, so their agreement shows little. RPBE has no dispersion, so it binds large fragments too weakly, to the slab and to each other. A star marks what is adsorbed. Energies are electronic, with no zero-point energy unless they say so. PET-MAD ran with D3 dispersion. The slab is Ru100, with its lowest 50 atoms held, in a cell of 1.69 nm² by 25 Å, with a dipole correction. Its k-mesh is 2×2 shifted for structures and 2×2 shifted for energies, which are extrapolated from a Gaussian smearing of 0.2 eV. Each energy had a search for lower electronic states. rev-vdW-DF2's also tested for a magnet, and the other methods have spin only where it found one. In a bond or a structure the slab's atoms are marked (s) and the layer's (l), and z is from the slab's highest atom under the layer alone. Atoms count as bonded within 1.22 times the sum of their covalent radii plus 0.1 Å, and hollows of different stacking aren't told apart. Wavenumbers are with the slab held still, so by the reduced mass the stretch of a bond to one of its atoms is too low, by up to about half where that atom is much the lighter. The layer is held still too, so the stretch of a heavy atom's bond to one of its light atoms can be several times too low. The layer's copies are spectators, and whatever the equation names is added to them. Every structure has that same count, which stay whole on the slab but are arranged anew, and its energy is taken against the layer alone, as its own search arranged it, which needn't be the lowest way. What is added can squeeze the spectators into the rest of a small cell, which can cost more than on a wide face at this coverage. Only a metal atom that is added, bare or in a complex, may bond to spectators, and not if one of its ligands is their like. Any other bond to one counts as another species, and so as another step. Whether such a layer would form, or last at a process's temperature, isn't tested here. Each reactant and product is at its lowest found, in a cell of its own with the whole layer. But Ru(EtCp)(dmpd)* was sought by landing the free molecule, so a lower form may lie behind a barrier. A path may pass through such a form, and the values still count from the given one.", "the_layer_alone_in_rev-vdW-DF2": {"copies_by_their_bonds": {"C to 1 Ru (×4); C to 2 Ru": 1, "C to 1 Ru (×4)": 1}}, "search": "The learned potential PET-MAD began 18 scans and 40 guesses with the bonds half made, tried tops in 64 further arrangements of the spectators, and refined the lowest. Another search began from a low pose of Ru(EtCp)(dmpd)* that DFT had relaxed. DFT tried only the lowest few paths, and a lower one may exist. Moves between sites, of the spectators too, are taken to be faster than the step.", "known_errors": ["Against 15 barriers of small molecules on Ru, Rh, Ir and NiAl, derived from measurements (three are those of functionals that match molecular beams, one of them RPBE), the mean absolute error was 0.41 eV (46% of the mean size) in rev-vdW-DF2, 0.50 (55%) in r²SCAN+rVV10, 0.35 (39%) in optB88-vdW and 0.16 (18%) in RPBE. On average rev-vdW-DF2 put the 7 from the gas 0.56 eV (77%) too low, the 5 splittings on the surface 0.29 eV (31%) too low and the 3 recombinations 0.28 eV (22%) too high. In rev-vdW-DF2, 29 differences between them of over 0.2 eV (0.87 on average) were 58% off, and 86% had the right sign. So rev-vdW-DF2 missed our pass mark (0.2 eV and 25%, with differences under 50% off and 85% right in sign). RPBE met it. Trends between faces are barely tested. No measured case had a halogen, a precursor or a large ligand, or was on Mo or a silicide.", "In all 26 whole reactions that were checked against tabulated enthalpies (of metal halides, carbonyls and RuO₄), all four methods put the way from the gaseous precursor to the film too far uphill, by a mean 1.6 to 1.9 eV a molecule (47% to 57% of the mean size). Their spread doesn't show this error, and how it's shared among the steps is unknown.", "That check is of clean faces. Among spectators only two values were checked, water's binding among O on Ru and CO's barrier to burning among O on Rh (with 0.44 of a layer, against the measured 0.5), and the mean absolute error was 0.18 eV (20% of the mean size) in rev-vdW-DF2, 0.33 (37%) in r²SCAN+rVV10, 0.18 (21%) in optB88-vdW and 0.27 (30%) in RPBE. These are too few for a pass.", "A lower arrangement may exist. A fragment that is no step's reactant has seldom had such a start.", "Of 161 random states and tops on covered faces, a search twice as long from another seed found one lower by over 0.1 eV for 29 (18%), by 1.12 eV at most, and only a higher one for 25. It found one for 1 of the 2 that had none.", "In 14 random cases with no spin in the narrower cells, VASP's r²SCAN+rVV10 gave the saddles' heights over their two ends within 0.008 eV of this program's on average (1.0% of their mean size), and 0.04 eV at worst."], "outcome": "The top is a saddle that was converged on DFT's forces, with a negative curvature along its mode. DFT relaxations from its two sides gave the structures before and after it. Those could stop at 0.05 eV/Å, so either may be a shelf and no true minimum.", "top_above_the_reactants_eV": {"covered": {"rev-vdW-DF2": 1.08, "r²SCAN+rVV10": 1.15, "optB88-vdW": 1.21, "RPBE": 1.8, "range": "0.72 eV, 55% of their mean size (0.13 eV without RPBE)"}}, "top_above_the_free_molecule_eV": {"covered": {"rev-vdW-DF2": -2.69, "r²SCAN+rVV10": -3.12, "optB88-vdW": -2.65, "RPBE": 1.1, "range": "4.22 eV, 177% of their mean size (0.47 eV without RPBE)", "signs": "differ, but only by RPBE's"}}, "entrance": "PET-MAD pressed the molecule through the layer onto the slab and lifted it off in several ways, and DFT relaxed only the highest point of the lowest one or two, with the height of its centre held and springs that keep its bonds from stretching far, which can raise it. A point whose layer then moved by over 0.8 Å is passed over, so the easiest way in may be lower. It lay 5.5 Å from the slab, and at -0.18 eV against the free molecule in rev-vdW-DF2. So no clear barrier over the gas was seen, but the potential may hide one further in. The layer moved by up to 0.7 Å in that relaxation, so a point further in may lie higher.", "rates": {"about": "By transition-state theory, at kT/h over the highest in free energy of the top and the two sides, with no tunnelling, diffusion or count of equivalent paths. Where two fragments meet, a constant is per site, and is to be multiplied by both coverages. The adsorbate's atoms vibrate harmonically on a rigid slab, with imaginary modes and those under 50 cm⁻¹ raised to that, which understates the entropy of what is loosely bound. They leave out the layer's own vibrations and the entropy of its arrangements. The products apart have no energy here, so no rise to them is counted.", "°C": [200, 300, 400], "forward": {"rev-vdW-DF2_zero_point_change_to_the_top_eV": -0.23, "rev-vdW-DF2_prefactor_over_the_top_at_300_°C_per_s": "8.2e+11", "log10_rate_constant_per_s": {"rev-vdW-DF2": [2.7, 4.4, 5.6], "r²SCAN+rVV10": [2.0, 3.8, 5.1], "optB88-vdW": [1.3, 3.2, 4.6], "RPBE": [-5.0, -2.0, 0.2], "range": [7.7, 6.4, 5.4], "range_without_RPBE": [1.4, 1.2, 1.0]}}, "from_the_gas": {"about": "Of an ideal gas that is trapped at every collision, and then either leaves or takes this step, on 15 sites a nm². It assumes a free way to where the path begins, which may be a ready hole in the layer, so the real chance may be orders of magnitude lower.", "collisions_per_site_and_s_at_10_Pa": [4700.0, 4300.0, 4000.0], "log10_chance_per_collision_if_the_way_in_is_free": {"rev-vdW-DF2": [0.0, 0.0, 0.0], "r²SCAN+rVV10": [0.0, 0.0, 0.0], "optB88-vdW": [0.0, 0.0, 0.0], "RPBE": [-15.2, -13.5, -12.3], "range": [15.2, 13.5, 12.3], "range_without_RPBE": [0.0, 0.0, 0.0]}}}, "in_rev-vdW-DF2": {"apart": {"Ru(EtCp)(dmpd)*": "Ru to 3 Ru; C to 1 Ru (×5)"}, "along_the_path": {"before": {"eV_against_the_top_on_the_structures_mesh": -1.09, "parting_C34–H35_Å": 1.09, "bonded": "Ru to 3 Ru; C to 1 Ru (×5)"}, "top": {"eV_against_the_top_on_the_structures_mesh": 0.0, "parting_C34–H35_Å": 1.52, "bonded": "Ru to 3 Ru; C to 1 Ru (×6); H to 2 Ru"}, "after": {"eV_against_the_top_on_the_structures_mesh": -0.19, "parting_C34–H35_Å": 2.08, "bonded": "Ru to 3 Ru; C to 1 Ru (×6); H to 4 Ru"}}, "at_the_top": {"bonds_to_the_slab_Å": {"Ru1–Ru(s)": [2.53, 2.57, 2.98], "C2–Ru(s)": [2.18], "C5–Ru(s)": [2.5], "C10–Ru(s)": [2.17], "C12–Ru(s)": [2.25], "C13–Ru(s)": [2.12], "C34–Ru(s)": [2.24], "H35–Ru(s)": [1.81, 1.98]}, "own_bonds_Å": {"C2–C5": 1.43, "C5–C6": 1.52, "C5–C10": 1.45, "C10–C12": 1.44, "Ru1–C13": 2.47, "C12–C13": 1.5, "Ru1–H15": 1.97, "C13–H15": 1.15, "C12–C16": 1.51, "C20–C24": 1.53, "Ru1–C27": 2.22, "C24–C27": 1.5, "Ru1–C28": 2.21, "C27–C28": 1.44, "Ru1–C30": 2.21, "C28–C30": 1.43, "Ru1–C32": 2.19, "C30–C32": 1.43, "Ru1–C34": 2.29, "C27–C34": 1.47, "C32–C34": 1.46}, "bader_charge_e": -0.61, "bader_charges_e": {"Ru1": 0.35, "C2": -0.16, "C5": -0.06, "C6": 0.01, "C10": -0.14, "C12": -0.07, "C13": -0.23, "C16": 0.03, "C20": 0.02, "C24": 0.06, "C27": -0.09, "C28": -0.12, "C30": -0.1, "C32": -0.1, "C34": -0.21}, "work_function_eV": {"the_layer_alone": 3.96, "with_it": 3.51}, "wavenumbers_cm-1": "749i 55 74 91 92 109 129 133 147 150 160 168 179 191 194 217 240 256 272 304 312 337 353 359 365 372 399 412 432 465 483 539 555 566 584 600 634 660 744 773 775 798 814 838 841 863 871 881 949 954 969 982 984 992 1012 1024 1031 1039 1041 1069 1090 1111 1131 1190 1197 1211 1269 1276 1287 1318 1327 1336 1342 1349 1352 1358 1383 1395 1405 1409 1418 1426 1435 1441 1447 1450 2478 2808 2881 2888 2941 2941 2980 2991 2996 2996 2998 3009 3021 3023 3042 3048 3099 3103 3138", "to_the_nearest_spectators_Å": ["H17–H(l) 2.04", "C34–C(l) 2.77"], "structure_Å": "Ru1 0.00 0.00 1.52; C2 1.17 -6.31 2.08; H3 0.12 -6.55 2.29; H4 1.88 -7.01 2.54; C5 1.57 -4.94 2.04; C6 3.02 -4.65 2.39; H7 3.42 -3.80 1.81; H8 3.08 -4.38 3.47; H9 3.67 -5.51 2.21; C10 0.75 -3.75 1.97; H11 1.32 -2.83 2.08; C12 -0.67 -3.54 1.90; C13 -1.17 -2.13 1.92; H14 -2.22 -2.05 2.23; H15 -0.56 -1.50 2.66; C16 -1.71 -4.58 2.27; H17 -2.68 -4.29 1.83; H18 -1.83 -4.62 3.37; H19 -1.48 -5.58 1.89; C20 3.74 -0.52 4.13; H21 4.17 0.47 4.28; H22 3.05 -0.72 4.97; H23 4.55 -1.26 4.18; C24 2.99 -0.64 2.79; H25 3.70 -0.61 1.93; H26 2.56 -1.65 2.74; C27 1.91 0.38 2.60; C28 0.81 0.50 3.52; H29 0.66 -0.15 4.38; C30 -0.06 1.55 3.11; H31 -0.96 1.89 3.60; C32 0.51 2.10 1.91; H33 0.11 2.95 1.36; C34 1.78 1.45 1.60; H35 2.04 1.05 0.16; Ru(s) 0.12 0.60 -0.97; Ru(s) -2.35 0.83 -0.11; Ru(s) -1.06 -1.59 -0.13; Ru(s) 1.57 -6.29 -0.06; Ru(s) 0.22 -3.93 -0.13; Ru(s) 3.30 2.35 0.23; Ru(s) 2.74 0.49 -1.61; H(l) -4.71 -4.49 1.92; C(l) 4.38 2.24 2.11"}}, "notes": ["On the clean face's lowest proposed path DFT found no saddle, as it only falls towards the products, so there is no top to compare."], "run_times": ["a search for a fragment's layers with the learned potential PET-MAD (260 atoms): 8,901 s on 16 vCPUs (AMD EPYC).", "anneals by molecular dynamics, and relaxations with a learned potential, and not DFT (132 atoms): 104 s on one shared H100.", "relaxations with a learned potential, and not DFT (132 atoms): 2 s on one shared H100.", "rev-vdW-DF2 relaxation of a slab in our DFT code, 4 runs (132 atoms): 481 to 1,185 s each on 16 vCPUs (AMD EPYC).", "rev-vdW-DF2 single point on a slab in our DFT code, with a search for lower electronic states, 4 runs (132 to 167 atoms): 143 to 1,683 s each on 16 vCPUs (AMD EPYC, Intel Xeon).", "a search for a fragment's poses with the learned potential PET-MAD (135 atoms): 2,777 s on 16 vCPUs (AMD EPYC).", "a search for a step's saddles with the learned potential PET-MAD, 4 runs (135 to 167 atoms): 1,703 to 3,060 s each on 16 vCPUs (AMD EPYC, Intel Xeon).", "a search for a fragment's poses among spectators with the learned potential PET-MAD (167 atoms): 4,407 s on 16 vCPUs (Intel Xeon).", "rev-vdW-DF2 search for a saddle and its ends in our DFT code, with the learned potential PET-MAD choosing the steps, 3 runs (167 atoms): 2,323 to 2,748 s each on 16 vCPUs (AMD EPYC, Intel Xeon).", "r²SCAN+rVV10 single point on a slab in our DFT code, with a search for lower electronic states, 2 runs (132 to 167 atoms): 450 to 603 s each on 16 vCPUs (Intel Xeon).", "optB88-vdW single point on a slab in our DFT code, with a search for lower electronic states, 2 runs (132 to 167 atoms): 103 to 224 s each on 16 vCPUs (AMD EPYC, Intel Xeon).", "RPBE single point on a slab in our DFT code, with a search for lower electronic states, 2 runs (132 to 167 atoms): 92 to 110 s each on 16 vCPUs (Intel Xeon).", "rev-vdW-DF2 force constants of an adsorbate by finite differences in our DFT code, 6 runs (167 atoms): 1,295 to 2,551 s each on 16 vCPUs (AMD EPYC, Intel Xeon)."]}